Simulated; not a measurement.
{"property": "capture of carriers at a defect's level", "host": "β-Ga₂O₃", "formula": "Ga2O3", "space_group": "C2/m", "defect": "Ti on a site of Ga next to a vacancy of Ga", "symbol": "Ti_Ga–v_Ga", "level": "(0/-1)", "lies_on": "site 1 of Ga's 2 kinds (4 O at a mean 1.84 Å in the crystal) and site 1 of Ga's 2 kinds (4 O at a mean 1.84 Å in the crystal)", "method": "Every value is calculated by DFT, and not measured, in our plane-wave PAW DFT code. Each is under its method's name: the screened hybrid HSE06; DD-r²SCAN, which is r²SCAN with a share of 1/ε∞ = 0.265 of unscreened exact exchange; the middle-range hybrid HISS; or plain r²SCAN, whose gap is too narrow. The cell has 170 sites, on r²SCAN's lattice, with one mean-value k-point and smooth cutoffs centred on 510 eV (HSE06 and HISS) and 540 eV (DD-r²SCAN and r²SCAN). Each charge's start came from a search of many sites, shapes and spins in r²SCAN and HSE06, on an earlier build. HSE06 relaxed those starts. To find two states that a downhill path joins, one charge's structure is then given the other charge and relaxed. Each method relaxed both states at those spins, and followed each along the line through the minima, with closed shells kept unpolarised. Lower electronic states were searched for at both minima's structures, and not at the other points. The points take a looser SCF tolerance than the default, which moved a test's energy by under 0.2 meV. Where the carrier leaves its orbital on the defect, the difference of the two curves is extended as a straight line. Levels have Kumagai and Oba's correction (Phys. Rev. B 89, 195205), and count from that method's own band edges. The ions beyond the cell are added, as a second vibration that a point charge displaces, to the relaxation energies, Huang–Rhys factors, light, barriers and cross-sections. Cross-sections follow Alkauskas, Yan and Van de Walle (Phys. Rev. B 90, 075202), on each method's anharmonic curves. All take HSE06's electron–phonon coupling with the bands within 26 meV of the edge, uncorrected for the cell's charge, and a point charge's Sommerfeld factor at HSE06's harmonic mean mass. That analysis is by our own code. There is no spin–orbit coupling, dispersion term, vibrational entropy or narrowing of the gap by vibrations.", "lab_check": {"result": "This kind missed most of the marks that were set before it was compared with measurements. Only its levels passed. The figures are HSE06's, mostly for Si, Ge and GaN, and no gate oxide or silicon nitride was checked.", "levels": "Passed in HSE06 and DD-r²SCAN, and missed in the other two. 55 of 57 were found, and missed by 0.13 eV on average (10% of the gap), and by up to 0.67. DD-r²SCAN's missed by 0.13, HISS's by 0.18 and r²SCAN's by 0.28. Differences within a host missed by 0.14 eV, which is 90% of their mean size, though those over 0.2 eV had the right sign in 93% of pairs. The only three in oxides (Ga₂O₃ and ZnO) were all about 0.4 eV too shallow (34 to 71% of their depth). HSE06's gaps of GaN and AlN are 8% too narrow, and the other hybrids' 5 to 16% too wide. Oxides' gaps may be further off.", "relaxation_energies": "Missed. 20 were too large by 0.17 eV on average (53% of the measured mean), as an offset and not a factor, and the other hybrids' were larger still. In GaN about 0.07 eV of that comes from how the measured ones are defined. Changes within a host were good to 28%, and those over 0.1 eV had the right sign in 96% of pairs. Ten phonon energies were 37% too low, largely as they leave out the ions beyond the cell.", "light": "Missed. All 16 energies were too low, by 0.45 eV on average (17%; DD-r²SCAN's missed by 12% and HISS's by 11%) and by up to 1.3 in ZnO, though changes over 0.2 eV within a host all had the right sign. Ten widths in GaN were within 11% on average, but their order was unreliable.", "cross_sections": "Missed badly. 30 of 44 got a value. The 16 that release under three times their relaxation energy were off by a median factor of 10, and by up to 10⁵. The other 14 were off by a median factor of about 6,000, and by up to 10¹⁰ or more, nearly all too low, as were all 7 at attractive centres.", "barriers": "Missed. The cross-sections' own had a value for only 11, which missed by 0.02 eV on average, or as much as their size. Of the 16 classical barriers on the curves, 8 were under 0.1 eV, and the rest were 0.12 to 2.3 eV. So a high barrier or a small cross-section here doesn't show that the real capture is slow."}, "known_error": "A random sample, of 69 levels of 25 defects, was repeated in HSE06 in a cell about twice as large, at one k-point. In gaps over 2 eV the levels moved by 0.3% of the gap on average, the relaxation energies by 1.5% of their mean and the barriers by 5% of theirs. In narrower gaps those were 1.3%, 7% and 27%, the last mostly in a few cases. Cross-sections typically moved under twofold, but at worst by over 10⁵ (in Ge). By the later, fuller set of those repeats, about one in nine distances between the minima, and one in seven Huang–Rhys factors, moved by 10% or more. Searching 26 crossings in all coordinates changed their barriers by about 20% of their mean, and lowered 5 by over 0.1 eV. In a small cell, VASP's HSE06 repeated 172 sums of the two relaxation energies to 0.3% of their mean in the wider gaps, and to 0.5% in the narrower. In one more it ended in another electronic state, and was 55% higher. A barrier that rests on an extended curve is rough. Searching 61 defects again, with three times the random moves, found a lower state at 7 of their 183 stable charges (4%).", "definitions": "Q is the mass-weighted distance along the straight line from the higher charge's minimum (x = 0) to the lower's (x = 1). A charge's relaxation energy is its energy at the other's structure above its own minimum. Its phonon energy is from the cell's curvature along Q about that minimum, and its Huang–Rhys factor counts the phonons in its relaxation. A barrier on the curves is the least classical energy at which the two states meet, with the carrier at its band's edge. Tunnelling or a crossing off the line can make a real activation energy far lower, and a repulsive centre's field adds to it. Marcus's is (released − λ)²/4λ, for the mean relaxation energy λ, where the two are within twofold. A capture is inverted if it releases more than the final charge's relaxation energy. Light's energies are vertical ones, between the level and that band's edge. They're given where they lie in the gap and both charges keep the carrier on the defect, and don't show that it glows. A width is at half height, for a Gaussian. It takes one vibration along the line for all those in the cell, and so is narrower than they would give wherever soft and stiff ones both take part. A cross-section is for direct capture by many phonons alone, into one final structure, and is the coefficient over √(3kT/m), with the density-of-states mass. It leaves out capture through excited or hydrogen-like states, other vibrations, Auger capture and light, so a real one can be far larger. The carrier is taken to be in its band, though many oxides trap holes by themselves. A host's atom between the sites, with an empty site beside it, has sometimes just swung aside by about 1 Å, with its bonds whole. A small v is a vacancy.", "notes_with_values_in_HSE06_unless_they_name_another_method": ["In this host HSE06 traps a hole with no defect, about 0.24 eV from its band's edge. So a defect binds one only by as much as its level is deeper than that.", "Some of these results are doubtful; see the notes after them."], "band_gap_eV": {"HSE06": 4.21, "DD-r²SCAN": 5.54, "HISS": 5.39, "r²SCAN": 3.02}, "level_above_valence_band_eV": {"HSE06": 1.26, "DD-r²SCAN": 2.07, "HISS": 1.9, "r²SCAN": 0.47}, "distance_between_the_minima_u½Å": {"HSE06": 2.47, "DD-r²SCAN": 2.54, "HISS": 2.6, "r²SCAN": 2.21}, "longest_move_of_an_atom_Å": {"HSE06": 0.15, "DD-r²SCAN": 0.15, "HISS": 0.15}, "part_of_each_relaxation_energy_from_ions_beyond_the_cell_eV": 0.3, "states": [{"charge": 0, "net_spin_μB": 2, "structure_in_HSE06": "One Ga lies between the sites, with 6 O at 1.90 to 2.06 Å. One Ti lies between the sites, with 6 O at 1.84 to 2.15 Å. A 4-fold site of Ga is empty, 4.56 Å from the Ga and 1.58 Å from the Ti. A 4-fold site of Ga is empty, 1.89 Å from the Ga and 2.05 Å from the Ti. A 4-fold site of Ga is empty, 1.72 Å from the Ga and 4.69 Å from the Ti. Those two atoms are 3.22 Å apart.", "relaxation_is_a_rough_one_from_an_extended_curve_in": "r²SCAN", "relaxation_energy_eV": {"HSE06": 1.17, "DD-r²SCAN": 1.36, "HISS": 1.43, "r²SCAN": 0.82}, "phonon_energy_meV": {"HSE06": 35, "DD-r²SCAN": 37, "HISS": 37, "r²SCAN": 33}, "Huang_Rhys_factor": {"HSE06": 28.0, "DD-r²SCAN": 33.0, "HISS": 34.0, "r²SCAN": 20.0}}, {"charge": -1, "net_spin_μB": 1, "structure_in_HSE06": "One Ga lies between the sites, with 6 O at 1.91 to 2.05 Å. One Ti lies between the sites, with 6 O at 1.84 to 2.17 Å. A 4-fold site of Ga is empty, 4.55 Å from the Ga and 1.53 Å from the Ti. A 4-fold site of Ga is empty, 1.88 Å from the Ga and 2.09 Å from the Ti. A 4-fold site of Ga is empty, 1.73 Å from the Ga and 4.72 Å from the Ti. Those two atoms are 3.24 Å apart.", "relaxation_energy_eV": {"HSE06": 1.35, "DD-r²SCAN": 1.46, "HISS": 1.52, "r²SCAN": 1.02}, "phonon_energy_meV": {"HSE06": 40, "DD-r²SCAN": 41, "HISS": 41, "r²SCAN": 39}, "Huang_Rhys_factor": {"HSE06": 30.0, "DD-r²SCAN": 32.0, "HISS": 34.0, "r²SCAN": 22.0}}], "electron_capture": {"reaction": "Ti_Ga–v_Ga(0) + e⁻ → Ti_Ga–v_Ga(-1)", "centre": "neutral", "energy_released_eV": {"HSE06": 2.95, "DD-r²SCAN": 3.47, "HISS": 3.49, "r²SCAN": 2.55}, "barrier_rests_on_an_extended_curve_in": "HSE06, DD-r²SCAN, HISS and r²SCAN", "Marcus's_barrier_eV": {"HSE06": 0.56, "DD-r²SCAN": 0.76, "HISS": 0.69, "r²SCAN": 0.72}, "emitted_light_eV": {"HSE06": 1.59, "DD-r²SCAN": 2.01, "HISS": 1.97, "r²SCAN": 1.53}, "its_width_at_0_K_eV": {"HSE06": 0.59, "DD-r²SCAN": 0.61, "HISS": 0.62, "r²SCAN": 0.48}, "absorbed_light_that_frees_the_carrier_eV": {"HSE06": 4.11, "DD-r²SCAN": 4.83, "HISS": 4.91}, "direct_multiphonon_cross_section_at_300_K_cm²": {"HSE06": 2.6e-20, "DD-r²SCAN": 1.1e-22, "HISS": 3.5e-22, "r²SCAN": 7.9e-23}, "its_range_among_the_hybrids_in_decades": 2.4, "in_HSE06": {"coupling_eV_per_u½Å": 0.014, "coupling_taken_at": "Ti_Ga–v_Ga(-1)", "Sommerfeld_factor_at_300_K": 1.0, "coefficient_at_300_K_cm³_per_s": 5.8e-13, "cross_section_cm²": {"150 K": 3e-21, "450 K": 1.9e-19}, "its_activation_energy_near_300_K_eV": 0.12}}, "hole_capture": {"reaction": "Ti_Ga–v_Ga(-1) + h⁺ → Ti_Ga–v_Ga(0)", "centre": "attractive", "energy_released_eV": {"HSE06": 1.26, "DD-r²SCAN": 2.07, "HISS": 1.9, "r²SCAN": 0.47}, "barrier_rests_on_an_extended_curve_in": "HSE06, DD-r²SCAN, HISS and r²SCAN", "barrier_on_the_curves_eV": {"HSE06": 0.0, "HISS": 0.05, "r²SCAN": 0.04}, "Marcus's_barrier_eV": {"HSE06": 0.0, "DD-r²SCAN": 0.08, "HISS": 0.03, "r²SCAN": 0.06}, "emitted_light_eV": {"HSE06": 0.09, "DD-r²SCAN": 0.71, "HISS": 0.48}, "absorbed_light_that_frees_the_carrier_eV": {"HSE06": 2.61, "DD-r²SCAN": 3.53, "HISS": 3.42, "r²SCAN": 1.49}, "doubts_on_the_cross_section": "A value over 1.1e-14 cm² passes what s-wave scattering allows at 300 K, so it only shows that the capture is very fast.", "direct_multiphonon_cross_section_at_300_K_cm²": {"HSE06": 4.3e-14, "DD-r²SCAN": 3e-15, "HISS": 1.4e-14, "r²SCAN": 8.3e-15}, "its_range_among_the_hybrids_in_decades": 1.2, "in_HSE06": {"coupling_eV_per_u½Å": 0.0075, "coupling_taken_at": "Ti_Ga–v_Ga(0)", "Sommerfeld_factor_at_300_K": 28.0, "coefficient_at_300_K_cm³_per_s": 2.6e-07, "cross_section_cm²": {"150 K": 9.2e-14, "450 K": 2.7e-14}, "its_activation_energy_near_300_K_eV": -0.03}}, "agreement_between_methods": {"the_level_lies": {"in the gap's lower half": "HSE06, DD-r²SCAN, HISS and r²SCAN"}, "the_lower_barrier_on_the_curves_is": {"the hole's": "HSE06, DD-r²SCAN, HISS and r²SCAN"}, "the_electron's_capture_is": {"inverted": "HSE06, DD-r²SCAN, HISS and r²SCAN"}, "the_hole's_capture_is": {"inverted": "HSE06, DD-r²SCAN and HISS", "not inverted": "r²SCAN"}, "range_of_λ_among_the_hybrids_as_percent_of_its_mean": 16}, "atoms_in_HSE06": {"orbital_that_takes_the_carrier": "By Löwdin's projections at x = 0.5 and one k-point, which can make like atoms differ, it has 74% on O12 (mostly p), 6% on O13 (mostly p) and 6% on O15 (mostly p), and 3% on the half of the atoms that is furthest from the defect.", "bonds_and_near_distances_that_change_most_Å_from_0_to_-1": ["O12–Ga4 2.078 → 1.935", "O12–Ga3 2.062 → 1.927", "O12–Ga2 2.010 → 1.885", "Ga2–O16 1.921 → 2.003", "O18–Ga4 1.909 → 1.986", "Ga3–O17 1.906 → 1.975", "O5–O4 2.941 → 2.980", "O5–O3 2.829 → 2.854", "O4–O3 2.824 → 2.846"], "shortest_distances_between_a_vacancy's_neighbours_Å": ["O–O 2.69 → 2.69 (3.04 in the perfect crystal)", "O–O 2.82 → 2.85 (2.95 in the perfect crystal)", "O–O 2.83 → 2.85 (2.95 in the perfect crystal)", "O–O 2.85 → 2.84 (2.95 in the perfect crystal)", "O–O 2.85 → 2.85 (2.95 in the perfect crystal)", "O–O 2.92 → 2.92 (3.04 in the perfect crystal)"], "columns": "atom | place at x = 0, in Å from the defect's middle | move to x = 1, in Å | moments at x = 0 and 1, in μB | Bader charges likewise", "nearest_atoms": ["Ga1 | 0.57 0.01 -1.47 | 0.00 0.00 0.01 | 0.00 0.00 | 2.05 2.05", "Ti1 | -0.24 -0.01 1.64 | -0.03 0.00 0.03 | 0.00 0.00 | 2.41 2.40", "O1 | 0.22 1.34 0.04 | -0.01 0.00 0.01 | 0.00 0.00 | -1.35 -1.35", "O2 | 0.22 -1.35 0.04 | 0.00 0.00 0.01 | 0.00 0.00 | -1.35 -1.35", "O3 | -1.93 0.00 0.89 | 0.00 0.01 -0.01 | 0.01 0.00 | -1.27 -1.27", "O4 | -0.45 1.46 2.79 | 0.02 0.02 -0.01 | 0.01 0.00 | -1.29 -1.28", "O5 | -0.45 -1.48 2.79 | 0.01 -0.02 0.00 | 0.01 0.00 | -1.29 -1.28", "O6 | 0.94 -1.45 -2.64 | -0.01 0.00 0.01 | 0.01 0.01 | -1.33 -1.34", "O7 | 0.93 1.47 -2.65 | 0.00 0.00 0.01 | 0.01 0.01 | -1.33 -1.34", "O8 | 1.61 -0.01 2.13 | -0.01 0.00 0.00 | 0.00 0.00 | -1.30 -1.31", "O9 | -0.62 0.02 -4.88 | -0.01 0.00 0.00 | 0.88 0.88 | -0.72 -0.73", "O10 | -1.43 0.00 -1.63 | 0.00 0.00 0.00 | 0.00 0.00 | -1.35 -1.35", "O11 | 2.59 0.01 -1.18 | -0.01 0.00 0.01 | 0.00 0.00 | -1.36 -1.36", "O12 | -2.94 0.00 4.00 | 0.01 0.00 0.01 | 0.81 0.00 | -0.78 -1.32", "Ga2 | -4.76 0.00 3.15 | 0.14 0.00 0.03 | 0.01 0.00 | 2.05 2.04", "Ga3 | -3.00 1.57 5.34 | -0.01 -0.11 -0.07 | 0.01 0.00 | 2.05 2.04", "Ga4 | -2.99 -1.59 5.34 | -0.02 0.12 -0.07 | 0.01 0.00 | 2.05 2.04", "O13 | -4.87 -1.51 4.60 | -0.05 -0.07 0.00 | 0.04 0.00 | -1.33 -1.35", "O14 | -4.89 1.53 4.62 | -0.04 0.07 0.00 | 0.04 0.00 | -1.33 -1.35", "O15 | -3.30 -0.01 6.45 | -0.05 0.00 0.08 | 0.04 0.00 | -1.32 -1.35", "O16 | -6.66 0.01 2.89 | 0.06 0.00 0.01 | 0.00 0.00 | -1.34 -1.33", "O17 | -3.34 3.07 6.47 | 0.02 -0.04 -0.03 | 0.00 0.00 | -1.34 -1.34", "O18 | -3.31 -3.09 6.47 | 0.02 0.05 -0.03 | 0.00 0.00 | -1.34 -1.34"]}, "curves_in_HSE06": {"columns": "x | Q in u½Å | the cell's energy in eV above its own minimum, of Ti_Ga–v_Ga(0) | of Ti_Ga–v_Ga(-1). Brackets mark a point that the curve leaves out, as one charge's electrons are changing their state there or before it, and a dash one that wasn't obtained.", "points": ["-1.72 | -4.24 | 2.594 | –", "-1.25 | -3.09 | 1.395 | –", "-0.81 | -2.01 | 0.596 | –", "-0.39 | -0.96 | 0.139 | (1.793)", "0.00 | 0.00 | 0.000 | 1.056", "0.25 | 0.62 | 0.057 | 0.607", "0.50 | 1.23 | 0.229 | 0.276", "0.75 | 1.85 | 0.508 | 0.071", "1.00 | 2.47 | 0.870 | 0.000", "1.35 | 3.34 | (1.235) | 0.150", "1.70 | 4.21 | – | 0.613", "2.05 | 5.06 | – | 1.415", "2.40 | 5.93 | – | 2.618"]}, "host_crystal": {"primitive_cell_Å": ["0.0000 3.0398 0.0000", "-1.3888 0.0000 5.6410", "6.1283 -1.5199 0.0022"], "supercell_matrix": [[-2, -2, -1], [-4, 1, 0], [1, -1, -2]], "nearest_image_Å": 12.6, "means_over_directions_in_r²SCAN": {"optical_permittivity": 3.78, "static_permittivity": 11.0, "mean_longitudinal_optical_phonon_meV": 80}, "masses_of_one_band_and_valley_in_HSE06": {"electron": {"density_of_states": 0.27, "harmonic_mean": 0.27}, "hole": {"density_of_states": 3.7, "harmonic_mean": 3.6}}}, "notes_on_the_results": {"notes_with_values_in_HSE06_unless_they_name_another_method": ["This Ti_Ga–v_Ga(0) lies 0.57 eV above the lowest that was found at that charge, and so is metastable. The level between the two charges' lowest states is at 1.83 eV from the valence band's edge.", "In Ti_Ga–v_Ga(0), Ti has left its site.", "In Ti_Ga–v_Ga(-1), Ti has left its site.", "Ti_Ga–v_Ga(-1) is never the lowest charge (a negative U), by at least 0.13 eV: 0 and -2 are equal at 1.70 eV from the valence band's edge."]}, "run_times": ["HSE06 relaxation and search for lower electronic states in our DFT code, 4 runs (169 atoms): 31 to 54 s each on one H100.", "HSE06 in our DFT code: both charges' relaxations, the points of both curves, and the searches for lower electronic states (169 atoms): 279 s on one H100.", "HSE06 relaxation of the perfect supercell, and band edges in the primitive cell, in our DFT code (170 atoms): 19 s on one H200.", "HSE06 electron–phonon couplings with the band edges in our DFT code (169 atoms): 232 s on one H100.", "DD-r²SCAN in our DFT code: both charges' relaxations, the points of both curves, and the searches for lower electronic states (169 atoms): 390 s on one H100.", "DD-r²SCAN relaxation of the perfect supercell, and band edges in the primitive cell, in our DFT code (170 atoms): 17 s on one H200.", "HISS in our DFT code: both charges' relaxations, the points of both curves, and the searches for lower electronic states (169 atoms): 368 s on one H100.", "HISS relaxation of the perfect supercell, and band edges in the primitive cell, in our DFT code (170 atoms): 51 s on one H200.", "r²SCAN in our DFT code: both charges' relaxations, the points of both curves, and the searches for lower electronic states (169 atoms): 1,164 s on 32 vCPUs (Intel Xeon 6975P-C).", "r²SCAN relaxation of the perfect supercell, and band edges in the primitive cell, in our DFT code (170 atoms): 20 s on 32 vCPUs (AMD EPYC)."]}